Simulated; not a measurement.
{"reaction": "[MoOF₃(HF)(H₂O)] + e⁻ ⇌ [MoF₄(OH)(H₂O)]⁻", "what": "Reduction of Mo(V) with 4 × fluoride, at a net charge of 0, to Mo(IV), with no proton", "ligand": {"name": "fluoride", "as_a_neutral_molecule": "HF", "SMILES_without_its_movable_protons,_and_with_its_donors_numbered": "[F-:1]"}, "about": "An equilibrium in water at 25 °C and infinite dilution, of the sort that decides what wet etches, cleans and polishes dissolve and keep in solution. A complex here has one central atom, and is given in its lowest form found, with whatever number of bound waters that has. Ions and ligands are crossed to fill series, so many of these species would really precipitate, polymerise or react further, or form too slowly to be seen, and none of that is considered.", "series": ["Reduction of M(V) with 4 × fluoride, at a net charge of 0, to M(IV), with no proton", "Reduction of Mo(V) with 4 × L, at a net charge of 0, to Mo(IV), with no proton", "Reduction of Mo(V) with n × fluoride, at a net charge of 0, to Mo(IV), with no proton", "Reduction of Mo(V) with 4 × fluoride, at a net charge of q, to Mo(IV), with no proton"], "method": {"solvent": "There are two models of the water, both inside a continuum. The fuller one gives each solute 12 explicit outer waters, beyond any that are bound to its centre. The other has no outer waters. The continuum has no hydrogen bonds, and hydrates small or highly charged ions too weakly, so without outer waters a reaction that neutralises charge is often too favourable by many powers of ten.", "structures": "The learned potential OrbMol-v2, with a cheap continuum and corrections from DFT, searched the number of bound waters, the donors, the protons' places, the shape and the conformation. The lowest forms were then relaxed in B3LYP-D4 by PySCF, in C-PCM water with SMD's radii, with def2-SVP on H to F, def2-TZVP on heavier atoms (less the main groups' f functions), and diffuse functions on N, chalcogens and halogens. They were ranked by their free energy in ωB97M-V, the main method, less 8 kJ/mol for each bound water, which is our estimate of its gain from outer waters. The lowest was given outer waters, as were any close second and any likely form with one or two more bound waters, which may last only among outer ones. The lowest of those was then taken, by that method and the potential's vibrations, or by DFT's own where those were in doubt. It's used in every method. The model with no outer waters uses the form from which that cluster was begun, which needn't be its own lowest. Except under its clusters, a species is described below as it is with no outer waters.", "outer_waters": "The learned potential searched about 250 arrangements of the outer waters on that form, and B3LYP-D4 relaxed the whole of the likeliest cluster in which the solute keeps its protons and ligands. Its vibrations are from one-sided differences of DFT's forces, less the potential's estimate of their anharmonic error. A solute X has the chemical potential of X(H₂O)₁₂, less that of (H₂O)₁₂ at a twelfth of the liquid's concentration. One minimum so stands for the liquid's many arrangements. Bound waters may come off as it relaxes, which leaves more than 12 outer ones, and those further ones are subtracted at water's own chemical potential. The solute's conformation isn't searched again among the waters, so it may keep an inner hydrogen bond that they would really open. A free ligand, or an ion with only water's ligands, usually has the mean of two or three independent searches. Any CCSD(T) value with outer waters is ωB97M-V's, plus what CCSD(T) changes in the reaction without them, in which each proton is for this counted as H₃O⁺ less H₂O. There is none if a species has another form among the waters.", "free_energies": "All methods share the terms for nuclear motion: a rigid rotor with B3LYP-D4's unscaled harmonic vibrations, from differences of its forces, with Grimme's free-rotor entropy for modes under about 100 cm⁻¹. Small imaginary wavenumbers, which waters' nearly free turns often give, count as real. The terms include the spin's multiplicity and the symmetry number, which for a complex and its clusters is that of its donors on the nearest ideal polyhedron, halved if it's chiral and its ligand isn't. A linear complex has the whole molecule's, if that is larger. Other forms, conformers and orbital degeneracy aren't counted. Solutes are at 1 mol/L, and water is the pure liquid.", "stand_ins": "So it searched again, with a closed-shell element standing in for the centre, for the outer waters of [MoOF₃(HF)(H₂O)], and for the forms and outer waters of [MoF₄(OH)(H₂O)]⁻. DFT relaxed both results with the real element, and the second was taken if it was clearly lower or a new form.", "energies": "Final energies are single points by PySCF, in the def2-TZVPD basis with density fitting, in SMD's continuum of water at 25 °C, with SMD18's radii for Br and I and at least 2 Å for each metal. Elements past Kr have def2's scalar-relativistic core potentials, and there is no other relativity, no spin–orbit coupling and no counterpoise correction. The second continuum is C-PCM, with 1.2 times the van der Waals radii (1.32 Å for H, and at least 2.4 Å for metals) and no surface tensions. The values in a vacuum are on the same structures. There most ions with two or more negative charges don't bind their last electrons, which only the basis holds in. Open shells are unrestricted. Several fillings of the centre's open shell were tried where its levels lie close.", "water": "With outer waters, a water molecule's chemical potential is the step from (H₂O)₁₂ to (H₂O)₁₃, by the means of about 16 searches of each. Without them, it's that of one molecule in the continuum, at 55.34 mol/L.", "protons": "With outer waters, the proton's chemical potential is calculated, as the step from (H₂O)₁₂ to H⁺(H₂O)₁₂. Without them it isn't calculated: its hydration free energy is −1112.5 kJ/mol, which Tissandier and colleagues derived from measurements (as given by Kelly, Cramer and Truhlar, J. Phys. Chem. B 111, 408).", "electrons": "The electron is at the standard hydrogen electrode, with H₂ gas at 1 bar calculated in the same method.", "properties": "Charges, spins and Wiberg's bond orders are of ωB97M-V's orbitals in SMD, in intrinsic atomic orbitals that are built on the free atoms' Hartree–Fock orbitals. The frontier levels are that calculation's too, where the lowest empty one is often a diffuse state, and the dipole is about the centre of mass.", "tests": "Of 464 species that were searched again with twice the starts, 13 came out over 14 kJ/mol lower with outer waters, which is 2.5 powers of ten in a constant, and 13 as much higher. The largest fall was 25 kJ/mol. Of 925 searches of outer waters on ions that had several, 1 ended over 25 kJ/mol above their middle one, or the lower of two. Such a stray is left out, but wouldn't be noticed in a complex with a ligand, which nearly always has only one. In 189 reactions with no outer waters, ωB97M-V/def2-QZVPPD was 2.9 kJ/mol from the main method on average (4.2% of their free energies' mean size). In 189 reactions with no outer waters, ωB97M-V by Psi4 was 0.9 kJ/mol from the main method on average (1.3% of their free energies' mean size).", "runs": "The runs below include those on rival forms, whose warnings needn't apply to the forms that are used."}, "no_value_with_outer_waters": "No cluster of [MoOF₃(HF)(H₂O)] lasted in DFT: in 5 attempts, a hydroxide or hydronium ion split off.", "results": [{"model": "with no outer waters", "equation": "[MoOF₃(HF)(H₂O)] + e⁻ ⇌ [MoF₄(OH)(H₂O)]⁻", "known_error": "Against 76 potentials that were measured, or follow from measured constants, ωB97M-V's values with no outer waters were 0.47 V off on average (83% of their mean size), with a mean error of +0.43. The other methods' average misses were: PBE0-D3(BJ) 0.36, r²SCAN-D4 0.27, LC-ωPBE-D3(BJ) 0.44, CCSD(T) 0.29 (on 12). Between like-charged cases that differ only in the ion or the ligand, the 104 changes were off by 29% of their measured mean size, and 99% of the 83 of 0.2 V or more had the right sign. Within one oxidation state, the 46 changes were off by 18% of their measured mean size, and 100% of the 35 of 0.2 V or more had the right sign. The check of ωB97M-V, whose marks were 0.3 V, 50% and 85%, was missed. For the 5 with this case's charges, the mean error was +0.32, with a standard deviation of 0.23. Too few have this ion or this ligand to give an error for those.", "standard potential against the hydrogen electrode, in V": {"ωB97M-V": 0.43, "PBE0-D3(BJ)": 0.17, "r²SCAN-D4": -0.01, "LC-ωPBE-D3(BJ)": 0.37}, "agreement": "The 4 methods differ in sign, and span 0.44, or 102% of ωB97M-V's value. They share the structures and the model of the water, whose errors aren't in that spread.", "in_another_continuum": {"ωB97M-V in C-PCM": 0.5}}], "free_energy's_parts_kJ_per_mol, with H₂ as the reductant": {"ωB97M-V energy in a vacuum": 1317.3, "ωB97M-V SMD solvation": -233.1, "the protons' cited hydration": -1112.5, "B3LYP-D4 nuclear motion, with spin and symmetry": -12.9, "total with no outer waters": -41.3}, "species": [{"species": "[MoOF₃(HF)(H₂O)]", "spin": "doublet", "spins_tried": ["doublet"], "ωB97M-V_⟨S²⟩": 0.755, "coordination_number": 6, "shape": "distorted octahedral", "opposite_each_other": ["F and H₂O", "HF and O"], "bonds_to_the_centre": [{"donor": "F", "B3LYP-D4_lengths_Å": [1.915, 1.921, 1.924], "ωB97M-V_bond_orders": [0.62, 0.6, 0.6]}, {"donor": "HF", "B3LYP-D4_lengths_Å": [2.648], "ωB97M-V_bond_orders": [0.07]}, {"donor": "O", "B3LYP-D4_lengths_Å": [1.659], "ωB97M-V_bond_orders": [2.0]}, {"donor": "H₂O", "B3LYP-D4_lengths_Å": [2.106], "ωB97M-V_bond_orders": [0.36]}], "ωB97M-V_charges_e": {"Mo": 1.94, "F, on average": -0.58, "HF": 0.04, "H₂O": 0.24, "O": -0.49}, "ωB97M-V_spin_on_the_centre": 0.94, "most_positive_proton": {"on": "F", "ωB97M-V_charge_e": 0.516, "B3LYP-D4_bond_length_Å": 0.94}, "ωB97M-V_levels_eV": {"highest filled": -9.371, "lowest empty": -0.201}, "ωB97M-V_dipole_D": 10.29, "ωB97M-V_SMD_solvation_energy_kJ_per_mol": -115.2, "B3LYP-D4_zero_point_energy_kJ_per_mol": 117.5, "symmetry_number": 1, "searched": {"relaxations by the learned potential": 176, "constitutions ranked by DFT": 7, "forms that DFT began to relax": 9}, "B3LYP-D4_harmonic_wavenumbers_cm⁻¹": "84 105 110 118 130 176 188 212 216 242 260 264 275 430 438 553 580 602 694 1045 1574 3703 3780 3858", "B3LYP-D4_atoms_Å": "Mo 0.000 0.000 0.000; F -0.300 1.656 -0.913; F 1.424 0.872 0.949; F -1.902 -0.288 -0.060; F -1.079 1.520 1.880; O -0.062 -1.289 1.664; O 0.690 -0.974 -1.151; H -2.016 1.477 1.931; H 0.547 -1.190 2.418; H -0.895 -1.675 1.991"}, {"species": "[MoF₄(OH)(H₂O)]⁻", "spin": "triplet", "spins_tried": ["triplet", "singlet"], "ωB97M-V_⟨S²⟩": 2.007, "coordination_number": 6, "shape": "octahedral", "opposite_each_other": ["F and F", "F and H₂O", "F and OH"], "bonds_to_the_centre": [{"donor": "F", "B3LYP-D4_lengths_Å": [1.957, 1.957, 1.985, 1.988], "ωB97M-V_bond_orders": [0.57, 0.57, 0.53, 0.51]}, {"donor": "OH", "B3LYP-D4_lengths_Å": [1.933], "ωB97M-V_bond_orders": [0.82]}, {"donor": "H₂O", "B3LYP-D4_lengths_Å": [2.199], "ωB97M-V_bond_orders": [0.29]}], "ωB97M-V_charges_e": {"Mo": 1.84, "F, on average": -0.64, "OH": -0.45, "H₂O": 0.18}, "ωB97M-V_spin_on_the_centre": 1.81, "most_positive_proton": {"on": "O", "ωB97M-V_charge_e": 0.443, "B3LYP-D4_bond_length_Å": 0.973}, "ωB97M-V_levels_eV": {"highest filled": -8.326, "lowest empty": 0.063}, "ωB97M-V_dipole_D": 12.6, "ωB97M-V_SMD_solvation_energy_kJ_per_mol": -348.3, "B3LYP-D4_zero_point_energy_kJ_per_mol": 119.1, "symmetry_number": 1, "searched": {"relaxations by the learned potential": 704, "constitutions ranked by DFT": 22, "forms that DFT began to relax": 39}, "B3LYP-D4_harmonic_wavenumbers_cm⁻¹": "87 134 145 149 162 174 199 213 237 257 363 370 457 473 498 509 525 620 703 760 1600 3729 3744 3799", "B3LYP-D4_atoms_Å": "Mo 0.000 0.000 0.000; F -1.079 1.449 -0.828; F 0.034 0.972 1.731; F -1.712 -0.840 0.439; F 1.564 0.980 -0.652; O 1.050 -1.412 0.800; O -0.052 -1.062 -1.925; H 1.271 -2.169 0.231; H 0.805 -1.237 -2.350; H -0.533 -1.908 -1.940", "its_clusters_with_outer_waters": [{"hydrogen_bonds_given_to_the_outer_waters": 3, "hydrogen_bonds_taken_from_them": 6, "ωB97M-V_charge_on_them_e": -0.08, "B3LYP-D4_bonds_to_the_centre_Å": {"F": [1.936, 1.998, 1.998, 2.007], "OH": [1.933], "H₂O": [2.13]}, "ωB97M-V_chemical_potential_less_that_with_no_outer_waters_kJ_per_mol": -18.8}], "the_first_cluster's_B3LYP-D4_atoms_Å": "Mo 0.000 0.000 0.000; F -0.536 1.765 -0.768; F 0.225 0.896 1.782; F -1.873 -0.350 0.337; F 1.851 0.572 -0.488; O 0.648 -1.656 0.758; O -0.295 -0.913 -1.902; H 1.198 -2.248 0.187; H 0.526 -1.267 -2.358; H -0.955 -1.670 -1.900; O 2.545 -3.037 -0.689; H 2.869 -3.922 -0.464; H 3.210 -2.390 -0.326; O 4.022 -0.984 0.232; H 3.313 -0.350 0.001; H 4.010 -1.015 1.217; O 1.883 -1.887 -3.072; H 2.207 -2.420 -2.308; H 2.420 -1.055 -3.079; O -1.444 -3.550 0.828; H -0.717 -2.895 0.913; H -1.021 -4.411 0.972; O 0.316 -1.501 -5.321; H 0.885 -1.826 -4.590; H 0.718 -1.850 -6.131; O 2.909 0.650 -3.035; H 2.532 0.771 -2.141; H 2.196 0.939 -3.658; O 3.781 -1.004 2.988; H 2.959 -1.521 3.193; H 4.454 -1.299 3.619; O 0.895 1.215 -4.829; H 0.127 1.560 -4.313; H 0.648 0.293 -5.067; O -2.016 -2.922 -1.780; H -1.847 -3.258 -0.864; H -1.770 -3.651 -2.370; O 1.368 -2.190 3.310; H 1.054 -2.015 2.385; H 1.362 -3.155 3.400; O -1.205 2.225 -3.326; H -0.984 2.043 -2.384; H -2.013 1.717 -3.493; O 2.636 1.579 2.854; H 3.098 0.720 2.948; H 1.770 1.344 2.458"}], "run_times": ["a search by a learned potential (OrbMol-v2, with a cheap continuum), with single points and forces by B3LYP-D4 in C-PCM water in PySCF, 3 runs (10 to 13 atoms): 157 to 171 s each on 8 vCPUs (AMD EPYC, Intel Xeon).", "relaxation of the likeliest forms by B3LYP-D4 in C-PCM water, in PySCF, 4 runs (10 to 13 atoms): 224 to 543 s each on 8 vCPUs (AMD EPYC).", "a search by a learned potential (OrbMol-v2, with a cheap continuum), with single points by B3LYP-D4 in C-PCM water in PySCF (3 atoms): 18 s on 8 vCPUs (AMD EPYC).", "relaxation of the likeliest forms by B3LYP-D4 in C-PCM water, in PySCF, 2 runs (3 to 10 atoms): 17 to 378 s each on 4 vCPUs (AMD EPYC).", "vibrations by B3LYP-D4 in C-PCM water, in PySCF, 2 runs (2 to 3 atoms): 5 to 7 s each on 4 vCPUs (AMD EPYC).", "def2-TZVPD single points in PySCF, in four functionals in SMD water, and in ωB97M-V also in C-PCM and a vacuum, 11 runs (2 to 10 atoms): 5 to 350 s each on 4 vCPUs (AMD EPYC, Intel Xeon).", "vibrations by B3LYP-D4 in C-PCM water, in PySCF, 2 runs (10 atoms): 84 to 136 s each on 16 vCPUs (AMD EPYC, Intel Xeon).", "a search of outer waters by a learned potential (OrbMol-v2, with a cheap continuum), 2 runs (46 atoms): 703 to 750 s each on 32 vCPUs (AMD EPYC).", "relaxation with outer waters by B3LYP-D4 in C-PCM water, in PySCF, 4 runs (46 atoms): 1,081 to 1,735 s each on 16 vCPUs (AMD EPYC, Intel Xeon).", "a search of outer waters by a learned potential (OrbMol-v2, with a cheap continuum), with a closed-shell stand-in for the centre, 2 runs (46 atoms): 986 to 1,234 s each on 32 vCPUs (AMD EPYC).", "a search by a learned potential (OrbMol-v2, with a cheap continuum and a closed-shell stand-in for the centre), with single points and forces by B3LYP-D4 in C-PCM water in PySCF, 2 runs (10 atoms): 81 to 122 s each on 8 vCPUs (Intel Xeon).", "vibrations with outer waters by B3LYP-D4 in C-PCM water, in PySCF, 2 runs (46 atoms): 1,423 to 1,529 s each on 32 vCPUs (AMD EPYC).", "def2-TZVPD single points in PySCF, in three functionals in SMD water (46 atoms): 1,571 s on 16 vCPUs (Intel Xeon).", "relaxation by B3LYP-D4 in C-PCM water, in PySCF (2 atoms): 17 s on 4 vCPUs (AMD EPYC)."]}